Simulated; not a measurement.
{"formula": "BaPbSnBr6", "space_group": "P4_2nm", "property": "electric field gradients and quadrupole couplings", "method": {"name": "r²SCAN+rVV10", "program": "dft", "known_error": "In our tests on 74 crystals, 83 quadrupole couplings of various elements lay typically 10% from the measured ones, and within 25% four times in five, though small ones can be far off."}, "notes": ["The gradients are for atoms at rest. Vzz is the tensor's principal value of largest size. A coupling is the size of eQVzz/h, for the isotope's tabulated quadrupole moment Q (Stone, IAEA, INDC(NDS)-0833, 2021). A site's number counts its element's sites in the structure's order.", "Spin–orbit coupling is left out, which can move the gradients at and beside Pb and Sn. In our tests it moved some heavy elements' by next to nothing, and Bi's in Bi₂Se₃ by over half.", "We haven't compared a gradient at Pb with measurement, so the known error doesn't cover it.", "The remaining notes are on the crystal's structure and ground state.", "Without spin–orbit coupling, the gap in r²SCAN+rVV10 of a halide of Tl or Pb is typically about 10% too narrow.", "With spin–orbit coupling a gap in r²SCAN+rVV10 is usually too narrow, so it needn't be nearer the real one than the gap without."], "values": {"sites": {"Ba": {"Vzz_1e21_V_per_m2": 4.04, "asymmetry": 0.22, "isotope": "137Ba", "quadrupole_coupling_size_MHz": 23.1, "highest_NQR_line_MHz": 11.6}, "Pb": {"Vzz_1e21_V_per_m2": -4.69, "asymmetry": 0.7}, "Sn": {"Vzz_1e21_V_per_m2": -1.77, "asymmetry": 0.28}, "Br1": {"Vzz_1e21_V_per_m2": -13.1, "asymmetry": 0.5, "Vzz_axis": "at right angles to c", "isotope": "79Br", "quadrupole_coupling_size_MHz": 97.6, "highest_NQR_line_MHz": 50.8}, "Br2": {"Vzz_1e21_V_per_m2": 18.0, "asymmetry": 0.73, "Vzz_axis": "at 20° to its shortest bond (to Sn)", "isotope": "79Br", "quadrupole_coupling_size_MHz": 135, "highest_NQR_line_MHz": 73.0}, "Br3": {"Vzz_1e21_V_per_m2": 18.4, "asymmetry": 0.72, "Vzz_axis": "at 19° to its shortest bond (to Sn)", "isotope": "79Br", "quadrupole_coupling_size_MHz": 138, "highest_NQR_line_MHz": 74.5}}}, "structure": {"cell": {"a": 7.14, "c": 13.917}, "sites": [["Ba", "2a", 0, 0, 0], ["Pb", "2a", 0, 0, 0.332], ["Sn", "2a", 0, 0, 0.6676], ["Br", "4c", 0.1871, 0.1871, 0.5024], ["Br", "4c", 0.2016, 0.2016, 0.8218], ["Br", "4c", 0.2063, 0.2063, 0.1757]], "relaxed_in": "r²SCAN+rVV10", "starting_structure": "a calculated one from the Alexandria database"}, "ground_state": {"method": "r²SCAN+rVV10", "program": "dft", "energy_above_hull_meV_per_atom": 92, "magnetic_order": "none"}, "notes_on_the_results": {"notes": ["By Löwdin's projections, Br1's p orbital along the axis of Vzz holds 1.92 electrons, and the two across it 1.75 each on average; Br2's p orbital along the axis of Vzz holds 1.68 electrons, and the two across it 1.87 each on average; Br3's p orbital along the axis of Vzz holds 1.68 electrons, and the two across it 1.87 each on average. These counts move charge from anions to cations, so they compare only between sites with like neighbours, and to about 0.03 electron. In our tests an imbalance of under 0.2 electron followed the gradient poorly."]}, "run_times": {"this_property": ["r²SCAN+rVV10 single point with electric field gradients (18 atoms, 64 k-points): 60 s on 4 vCPUs (Intel Xeon).", "r²SCAN+rVV10 single point (18 atoms, 64 k-points): 77 s on 4 vCPUs (Intel Xeon).", "Together these used 9.1 vCPU-minutes."]}}